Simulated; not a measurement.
{"formula": "LaTaAsO", "space_group": "P4/nmm", "property": "relaxed structure and formation energy", "method": {"name": "r²SCAN", "program": "dft", "known_error": "On compounds other than oxides and halides in our tests, it missed measured formation enthalpies by 0.06 eV per atom and volumes by 1.6% on average. Its competing phases and elements may have used any of our builds. Put on one zero, their energies agreed within 0.13 meV per atom in nine of ten, but about one magnetic run in fifty ended in another state."}, "notes": ["A learned potential took the relaxation's first steps, and DFT finished it. No distortion of lower symmetry was looked for, except any that an order of spins or orbitals brings, so the crystal may be unstable against one.", "The values with spin–orbit coupling rest on a further run, with no atom moved and the spins started along c. All the others leave it out.", "The hull is built from a list of measured and predicted phases of these elements, in the same method. Most of those were relaxed by a learned potential and then loosely by DFT, which in a few left the potential's cell as it was.", "In our tests the cohesive energies of 22 transition metals missed by 0.4 eV per atom on average, and a compound carries its elements' errors in proportion.", "The states at the Fermi level are averaged over about 0.1 eV.", "Our list of phases has no other structure of this formula, so none was compared."], "caution": "Some of these results are doubtful; see the notes after them.", "values": {"formation_energy_eV_per_atom": -2.062, "energy_above_hull_meV_per_atom": 52, "cohesive_energy_eV_per_atom": 6.46, "band_gap_eV": 0.0, "states_at_fermi_level_per_eV_per_atom": 0.43, "unenhanced_sommerfeld_coefficient_mJ_per_K2_per_mol_of_atoms": 1.02, "density_g_per_cm3": 8.76, "volume_Å3_per_atom": 19.48, "magnetic_order": "ferromagnetic", "kind_of_order_is_decided_in_this_method": false, "formation_energy_with_spin_orbit_eV_per_atom": -2.063, "band_gap_with_spin_orbit_eV": 0.0, "dimensions_of_bonding": 3, "is_polar": false, "nearest_neighbours_Å": {"La–O": 2.37, "Ta–As": 2.68}, "neighbours": {"La": "4 O at 2.37 Å and 4 As at 3.37 Å [LaO₄As₄ square antiprism]", "Ta": "4 As at 2.68 Å and 4 Ta at 2.86 Å [TaAs₄ tetrahedron, angles 98 to 115°]", "As": "4 Ta at 2.68 Å and 4 La at 3.37 Å", "O": "4 La at 2.37 Å"}, "shortest_distances_of_other_pairs_Å": {"La–La": 3.78}, "lowest_mixture_of_other_formulas": [{"formula": "La3TaO7", "space_group": "Cmcm", "share_of_atoms": 0.393, "formation_energy_eV_per_atom": -3.646, "structure_is_from": "the Materials Project"}, {"formula": "LaAs", "space_group": "Fm-3m", "share_of_atoms": 0.286, "formation_energy_eV_per_atom": -1.838, "structure_is_from": "the Materials Project"}, {"formula": "Ta3As", "space_group": "P4_2/n", "share_of_atoms": 0.184, "formation_energy_eV_per_atom": -0.402, "structure_is_from": "the Materials Project"}, {"formula": "Ta5As4", "space_group": "I4/m", "share_of_atoms": 0.138, "formation_energy_eV_per_atom": -0.597, "structure_is_from": "the Materials Project"}], "energy_above_that_mixture_meV_per_atom": 52}, "structure": {"origin_choice": 2, "cell": {"a": 4.038, "c": 9.558}, "sites": [["La", "2c", 0.25, 0.25, 0.3702], ["Ta", "2a", 0.75, 0.25, 0], ["As", "2c", 0.25, 0.25, 0.8164], ["O", "2b", 0.75, 0.25, 0.5]], "relaxed_in": "r²SCAN", "before_relaxation": {"source": "a calculated one from the Open Quantum Materials Database", "space_group": "P4/nmm", "origin_choice": 2, "cell": {"a": 4.052, "c": 9.455}, "sites": [["La", "2c", 0.25, 0.25, 0.3696], ["Ta", "2a", 0.75, 0.25, 0], ["As", "2c", 0.25, 0.25, 0.8135], ["O", "2b", 0.75, 0.25, 0.5]]}}, "notes_on_the_results": {"notes": ["Through its 4 As and 4 O, La shares faces with 4 La, edges with 4 La and 4 Ta, and corners with 4 La and 8 Ta. Through its 4 As, Ta shares edges with 4 La and 4 Ta, and corners with 8 La and 4 Ta (Ta–As–Ta 98°).", "The formation energy is relative to double hcp La, bcc Ta, black As (not its usual form) and O₂ molecules.", "The magnetic order is undecided, since the lowest states are too close to rank with confidence. DFT often gives a metal weak moments that the real one lacks, so this one's may not be real.", "Its states at the Fermi level have no value with spin–orbit coupling, since the ground state and the further runs with it and without it don't all have the same net moment, which may or may not be the coupling's doing."]}, "run_times": {"relaxation_and_ground_state": ["The learned potential PET-MAD, first guess at the structure, which DFT may not use (8 atoms): 11 s on 4 vCPUs (AMD EPYC).", "r²SCAN single point, 14 runs: from 8 s (8 atoms, 196 k-points, light settings) to 42 s (8 atoms, 576 k-points, spin-polarised) on 4 vCPUs (AMD EPYC), summing to 4.5 min.", "r²SCAN single point, 4 runs (16 atoms, spin-polarised, light settings): from 10 s (100 k-points) to 16 s (128 k-points) on 16 vCPUs (AMD EPYC), summing to 50 s.", "r²SCAN relaxation (8 atoms, 256 k-points, spin-polarised, 6 steps): 14 s on 16 vCPUs (AMD EPYC).", "r²SCAN single point with band energies (8 atoms, 576 k-points, bands at 148 k-points, spin-polarised): 18 s on 16 vCPUs (AMD EPYC).", "r²SCAN single point with density of states, 2 runs (8 atoms, 147 k-points, 1,176-point k-mesh for the density of states, spin-polarised): 10 to 11 s each on 16 vCPUs (AMD EPYC).", "r²SCAN+SOC single point with density of states (8 atoms, 147 k-points, 1,176-point k-mesh for the density of states): 29 s on 16 vCPUs (AMD EPYC).", "Together these used 54 vCPU-minutes."]}}